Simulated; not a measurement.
{"formula": "Cd2OSe", "space_group": "I-42d", "property": "phonon spectrum", "method": {"name": "harmonic phonons by finite displacements in r²SCAN", "program": "The DFT code for the forces and phonopy 4.13 for the interpolation, with our own scripts for the force constants and sums", "known_error": "In our tests of r²SCAN on insulators without moments, the highest optical frequency at Γ, without any longitudinal shift, was typically 1.3% from the measured one (91 crystals) and the entropy at 298 K 1.2% (62), with nine in ten within about 6 and 4%, but one soft polar mode was 30% too low."}, "notes": ["The force constants are from frozen waves at 4 distinct wavevectors, on a superlattice that is at least 11 Å across.", "The sums over the modes are given whether or not the crystal survives to each temperature, and leave out anharmonicity and thermal expansion.", "An instability between the calculated wavevectors could be missed, as could a weak one to a uniform strain.", "The Debye temperature is that of a Debye spectrum with the same mean frequency, and can lie far from the usual one, which rests on the sound waves.", "The dispersion's lines are in the reciprocal axes of the conventional cell, and run from Γ up to the wave that doubles the primitive cell. A point with * is interpolated, which is least sure for the lowest branches, and can make a real mode imaginary. Without the LO–TO splitting, its longitudinal modes may be too low at ζ = 0, and any interpolated point is less sure.", "Wavevectors q are in the reciprocal axes of the conventional cell.", "The remaining notes are on the crystal's structure and ground state.", "The gap of an oxide of Zn, Cd, In or tetravalent Sn in r²SCAN is often half the real one."], "caution": "Some of these results are doubtful; see the notes after them.", "structure": {"cell": {"a": 5.609, "c": 10.962}, "sites": [["Cd", "8d", 0.1815, 0.25, 0.125], ["O", "4a", 0, 0, 0], ["Se", "4b", 0, 0, 0.5]], "relaxed_in": "r²SCAN", "starting_structure": "a calculated one from the Alexandria database"}, "values": {"has_imaginary_modes": false, "highest_frequency_cm-1": 439, "optical_frequencies_at_gamma_cm-1": [47, 47, 75, 84, 86, 86, 128, 136, 156, 167, 167, 182, 185, 187, 187, 371, 371, 391, 397, 397, 429], "frequencies_at_zone_boundary_cm-1": {"q = (1/2, 1/2, 0)": [31, 31, 37, 37, 53, 53, 79, 79, 126, 126, 152, 152, 164, 164, 181, 181, 187, 187, 379, 379, 392, 392, 417, 417], "q = (0, 0, 1)": [32, 32, 51, 51, 58, 58, 78, 78, 106, 106, 160, 160, 167, 167, 184, 184, 185, 185, 380, 380, 389, 389, 435, 435], "q = (1/2, 0, 1/2)": [34, 39, 53, 54, 66, 66, 82, 91, 112, 112, 125, 159, 163, 169, 172, 187, 189, 199, 381, 388, 392, 399, 426, 433]}, "dispersion_cm-1": {"(ζ, 0, 0)": {"ζ = 0": [0, 0, 0, 47, 47, 75, 84, 86, 86, 128, 136, 156, 167, 167, 182, 185, 187, 187, 371, 371, 391, 397, 397, 429], "ζ = 1/4*": [24, 30, 49, 51, 56, 67, 79, 81, 91, 123, 137, 156, 168, 175, 176, 185, 187, 189, 375, 384, 387, 399, 408, 429], "ζ = 1/2*": [34, 44, 48, 57, 61, 74, 78, 90, 104, 113, 132, 159, 162, 170, 172, 187, 188, 199, 381, 383, 399, 403, 419, 434], "ζ = 3/4*": [37, 44, 45, 55, 56, 67, 76, 83, 108, 113, 142, 157, 166, 169, 173, 184, 187, 197, 381, 383, 393, 401, 429, 433], "ζ = 1": [32, 32, 51, 51, 58, 58, 78, 78, 106, 106, 160, 160, 167, 167, 184, 184, 185, 185, 380, 380, 389, 389, 435, 435]}, "(ζ, ζ, 0)": {"ζ = 0": [0, 0, 0, 47, 47, 75, 84, 86, 86, 128, 136, 156, 167, 167, 182, 185, 187, 187, 371, 371, 391, 397, 397, 429], "ζ = 1/8*": [21, 23, 38, 47, 51, 71, 78, 86, 87, 126, 137, 156, 168, 174, 179, 183, 186, 189, 376, 377, 386, 399, 404, 428], "ζ = 1/4*": [36, 37, 44, 49, 60, 66, 78, 85, 85, 124, 142, 158, 167, 171, 183, 184, 186, 188, 382, 382, 388, 398, 409, 426], "ζ = 3/8*": [33, 36, 45, 46, 53, 57, 74, 84, 108, 128, 147, 160, 161, 167, 182, 182, 187, 187, 380, 382, 392, 394, 413, 422], "ζ = 1/2": [31, 31, 37, 37, 53, 53, 79, 79, 126, 126, 152, 152, 164, 164, 181, 181, 187, 187, 379, 379, 392, 392, 417, 417]}, "(0, 0, ζ)": {"ζ = 0": [0, 0, 0, 47, 47, 75, 84, 86, 86, 128, 136, 156, 167, 167, 182, 185, 187, 187, 371, 371, 391, 397, 397, 429], "ζ = 1/4*": [14, 14, 30, 46, 46, 73, 80, 85, 85, 128, 140, 160, 167, 167, 177, 186, 186, 187, 372, 372, 396, 397, 397, 431], "ζ = 1/2*": [25, 25, 46, 46, 54, 67, 75, 83, 83, 126, 148, 168, 168, 168, 170, 186, 186, 188, 375, 375, 394, 394, 409, 436], "ζ = 3/4*": [31, 31, 48, 48, 58, 62, 80, 80, 88, 119, 155, 164, 167, 167, 177, 185, 185, 187, 378, 378, 391, 391, 424, 439], "ζ = 1": [32, 32, 51, 51, 58, 58, 78, 78, 106, 106, 160, 160, 167, 167, 184, 184, 185, 185, 380, 380, 389, 389, 435, 435]}}, "density_of_states": {"bin_width_cm-1": 25, "percent_of_modes": [0, 13, 12, 9, 5, 5, 15, 15, 0, 0, 0, 0, 0, 0, 0, 16, 5, 4]}, "mean_frequency_cm-1": 185, "mean_frequency_by_element_cm-1": {"Cd": 107, "O": 382, "Se": 145}, "debye_temperature_of_the_mean_frequency_K": 356, "widest_gap_cm-1": 171, "branch_groups": [{"branches": 18, "range_cm-1": [0, 200], "kinetic_energy_percent": {"Cd": 65, "Se": 33}}, {"branches": 6, "range_cm-1": [371, 439], "kinetic_energy_percent": {"O": 94}}], "zero_point_energy_meV_per_atom": 34.5, "vibrational_free_energy_meV_per_atom": {"50 K": 33, "100 K": 28, "200 K": 5, "298 K": -27, "600 K": -169, "1000 K": -416}, "vibrational_entropy_J_per_K_mol_atoms": {"50 K": 6.4, "100 K": 14.9, "200 K": 27.5, "298 K": 36.2, "600 K": 52.8, "1000 K": 65.3}, "isochoric_heat_capacity_J_per_K_mol_atoms": {"50 K": 9.1, "100 K": 15.3, "200 K": 20.8, "298 K": 22.8, "600 K": 24.3, "1000 K": 24.7}, "isochoric_specific_heat_at_298_K_J_per_g_K": 0.285, "mean_on_site_force_constant_N_per_m": {"Cd": 108, "O": 143, "Se": 114}, "rms_displacement_along_one_axis_at_298_K_Å": {"Cd": 0.127, "O": 0.106, "Se": 0.12}, "rms_displacement_along_one_axis_at_0_K_Å": {"Cd": 0.045, "O": 0.058, "Se": 0.046}, "rms_displacement_by_axis_at_298_K_Å": {"Cd": {"c": 0.127, "perpendicular to c": 0.127}, "O": {"c": 0.105, "perpendicular to c": 0.107}, "Se": {"c": 0.129, "perpendicular to c": 0.116}}}, "ground_state": {"method": "r²SCAN", "program": "dft", "energy_above_hull_meV_per_atom": 84, "magnetic_order": "none"}, "notes_on_the_results": {"notes": ["With so small a gap the electrons are smeared by 0.15 eV, as a metal's are, which can put some of them across it.", "The band gap in r²SCAN is too small for Born charges, so the LO–TO splitting is left out near Γ, and the top of each band of modes may be too low. So may the highest frequency, and any gap between the bands may be too wide or not be real.", "The zone's boundary is listed only where a wave doubles the cell. The softest mode there has 69% of its kinetic energy on Cd and 29% on Se."]}, "run_times": {"this_property": ["r²SCAN single point (8 atoms, 600 k-points): 35 s on 4 vCPUs (AMD EPYC).", "r²SCAN single point, 30 runs: from 24 s (8 atoms, 600 k-points) to 89 s (16 atoms, 300 k-points) on 16 vCPUs (AMD EPYC), summing to 30 min.", "phonopy, phonon spectrum and thermal properties from given force constants (8 atoms): 2 s on 4 vCPUs (AMD EPYC).", "phonopy, phonon density of states from given force constants (8 atoms): 2 s on 4 vCPUs (AMD EPYC).", "phonopy, phonon dispersion from given force constants (8 atoms): 2 s on 4 vCPUs (AMD EPYC).", "Together these used 7.9 vCPU-hours."]}}